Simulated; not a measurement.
{"formula": "Ga4Al2Sn", "space_group": "P-1", "property": "electric field gradients and quadrupole couplings", "method": {"name": "r²SCAN", "program": "our DFT code", "known_error": "In our tests on 74 crystals, 83 quadrupole couplings of various elements lay typically 10% from the measured ones, and within 25% four times in five, though small ones can be far off."}, "notes": ["The gradients are for atoms at rest. Vzz is the tensor's principal value of largest size. A coupling is the size of eQVzz/h, for the isotope's tabulated quadrupole moment Q (Stone, IAEA, INDC(NDS)-0833, 2021). A site's number counts its element's sites in the structure's order.", "Spin–orbit coupling is left out, which can move the gradients at and beside Sn. In our tests it moved some heavy elements' by next to nothing, and Bi's in Bi₂Se₃ by over half.", "The remaining notes are on the crystal's structure and ground state.", "r²SCAN puts grey tin, the reference for Sn, about 0.1 eV per atom too far below white tin, the metal (against the real difference in Mehl et al., arXiv:2010.07168). So a metal's formation energy can be about 0.1 eV too high for each Sn atom, as our fit to measured intermetallics also finds, with a wide scatter. That changes its energy above the hull only where elemental Sn is a competing phase."], "caution": "Some of these results are doubtful; see the notes after them.", "structure": {"cell": {"a": 5.372, "b": 5.469, "c": 5.581, "alpha": 68.08, "beta": 65.94, "gamma": 65.55}, "sites": [["Ga", "2i", 0.2862, 1.0014, 0.4172], ["Ga", "2i", 0.2971, 0.4098, 0.9899], ["Al", "2i", 0.2576, 0.4919, 0.4889], ["Sn", "1a", 0, 0, 0]], "relaxed_in": "r²SCAN", "starting_structure": "a calculated one from the Alexandria database"}, "values": {"sites": {"Ga1": {"Vzz_1e21_V_per_m2": -4.39, "asymmetry": 0.82, "isotope": "69Ga", "quadrupole_coupling_size_MHz": 18.1, "highest_NQR_line_MHz": 10.0}, "Ga2": {"Vzz_1e21_V_per_m2": -4.89, "asymmetry": 0.83, "isotope": "69Ga", "quadrupole_coupling_size_MHz": 20.2, "highest_NQR_line_MHz": 11.2}, "Al": {"Vzz_1e21_V_per_m2": -1.49, "asymmetry": 0.26, "Vzz_axis": "towards a neighbouring Al", "isotope": "27Al", "quadrupole_coupling_size_MHz": 5.27, "highest_NQR_line_MHz": 1.56}, "Sn": {"Vzz_1e21_V_per_m2": 10.2, "asymmetry": 0.54}}}, "ground_state": {"method": "r²SCAN", "program": "our DFT code", "energy_above_hull_meV_per_atom": 145, "magnetic_order": "none"}, "repeats": [{"of": "a calculation of field gradients", "report": ["Electric field gradients at Al, by VASP in r²SCAN, for the crystal at rest. Vzz is the tensor's principal value of largest size, in 10²¹ V/m², and η its asymmetry. C_Q is the size of eQVzz/h, for ²⁷Al, which has spin 5/2 and Q = +146.6 mb. Every atom is held where it was in our DFT code's calculation of the field gradients.", "Al: Vzz = −1.58 towards a neighbouring Al and η = 0.26, so ²⁷Al has C_Q = 5.61 MHz and its highest NQR line at 1.66 MHz.", "Vzz at other sites: Ga1 −4.24 (with η = 0.80, so of unsure sign), Ga2 −4.71 (with η = 0.81, so of unsure sign), Sn +9.96.", "Spin–orbit coupling is left out, which can move the gradients at and beside Sn.", "In our tests in r²SCAN, gradients of over 10²¹ V/m² differed between the two codes by 2.5% in the median, and by 14% or more at one site in ten.", "The number of sites follows from the structure, which the repeat holds, so it isn't checked."]}], "notes_on_the_results": {"notes": ["By Löwdin's projections, Al's p orbital along the axis of Vzz holds 0.67 electrons, and the two across it 0.61 each on average. These counts move charge from anions to cations, so they compare only between sites with like neighbours, and to about 0.03 electron. In our tests an imbalance of under 0.2 electron followed the gradient poorly.", "At Ga1, Ga2 and Sn, a coarser mesh of k-points may change the gradient by up to a quarter, or by 0.04 × 10²¹ V/m² where it is small.", "Where the asymmetry is near 1, Vzz's sign and axis say little."]}, "run_times": {"this_property": ["Our DFT code, r²SCAN single point with electric field gradients, 2 runs (7 atoms): 24 s (1,452 k-points) and 42 s (3,120 k-points) on 16 vCPUs (AMD EPYC).", "Our DFT code, r²SCAN single point (7 atoms, 704 k-points): 19 s on 16 vCPUs (AMD EPYC).", "Together these used 23 vCPU-minutes."]}}